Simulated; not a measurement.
{"formula": "Ba2AlIrO6", "space_group": "Fm-3m", "property": "band gap", "method": {"name": "HSE06, without phonons or spin–orbit coupling", "program": "dft", "known_error": "In our tests HSE06 and r²SCAN disagreed on which magnets are half-metals, as on Co₂MnSi and Co₂FeSi, and we have no test of one spin's gap against measurement."}, "notes": ["HSE06 exaggerates a metal's splitting of the spins, and can make a half-metal of one that really has no such gap, or no moments.", "The calculation keeps the crystal's symmetry, so it could miss a gap that needs orbitals or charges to order, or atoms to pair.", "Spin–orbit coupling, which is left out, can open a gap in a partly filled 4d or 5d shell.", "An atomic sphere holds only a third to three quarters of a 4d or 5d ion's spin.", "The remaining notes are on the crystal's structure and ground state.", "Without a U, r²SCAN can turn an insulating oxide or halide with moments into a metal.", "The magnetic orders were compared without spin–orbit coupling, which is strong on Ir, and can change which is lowest.", "r²SCAN can give a metal moments that are too large, or that the real one lacks, and can choose the wrong order."], "caution": "Some of these results are doubtful; see the notes after them.", "values": {"band_gap_eV": 0.0, "gap_of_one_spin_eV": 3.03, "sizes_of_the_largest_moments_within_atomic_spheres_μB": {"Ir": 0.83, "O": 0.14}}, "structure": {"cell": {"a": 7.903}, "sites": [["Ba", "8c", 0.25, 0.25, 0.25], ["Al", "4a", 0, 0, 0], ["Ir", "4b", 0.5, 0.5, 0.5], ["O", "24e", 0.247, 0, 0]], "relaxed_in": "r²SCAN", "starting_structure": "a calculated one from the Alexandria database"}, "ground_state": {"method": "r²SCAN", "program": "dft", "energy_above_hull_meV_per_atom": 57, "band_gap_eV": 0.0, "band_gap_with_spin_orbit_eV": 0.0, "magnetic_order": "ferromagnetic"}, "notes_on_the_results": {"notes": ["It is a half-metal in HSE06: the majority spin has a gap of 3.03 eV, with the Fermi level about 0.9 eV above the gap's lower edge.", "HSE06's state is the lower of two that were found with the d or f orbitals filled differently, by 3 meV per atom.", "In r²SCAN it is a half-metal too.", "The remaining notes are on the crystal's structure and ground state.", "The Ir ions lie on a symmetry axis and, by a rough count from the net moment, may have their d level partly filled. Uniform strains that split it led to no clearly lower state, but no run started from a Jahn–Teller distortion that alternates from ion to ion. So r²SCAN could have missed a gap that needs such a distortion, or an order of the orbitals or charges.", "By the formula's charges, its Ir has four 5d electrons, and in an octahedron spin–orbit coupling usually leaves such an ion with no moment (J = 0). So the real crystal may well have no moments on Ir, and no order of them. In our tests K₂OsBr₆ and Ba₂YIrO₆ kept their moments even with the coupling, though both are really non-magnetic (Warzanowski et al., doi:10.1103/PhysRevB.108.125120, 2023; and Hammerath et al., arXiv:1707.06027, 2017)."]}, "run_times": {"this_property": ["HSE06 single point with band energies, with its SCF unconverged (10 atoms, 5×5×5 k-mesh, bands at 6 k-points, spin-polarised): 23 s on 16 vCPUs (AMD EPYC).", "HSE06 single point with band energies, 2 runs (10 atoms, 5×5×5 k-mesh, bands at 6 k-points, spin-polarised): 1.8 to 2.7 min each on 16 vCPUs (AMD EPYC).", "PBEsol+U single point, 2 runs (10 atoms, 3×3×3 k-mesh, spin-polarised): 3 to 7 s each on 4 vCPUs (Intel Xeon).", "PBEsol+U search for the lowest filling of the orbitals (10 atoms, 3×3×3 k-mesh, spin-polarised, light settings): 24 s on 4 vCPUs (Intel Xeon).", "PBEsol+U single point, 2 runs (10 atoms, 3×3×3 k-mesh, spin-polarised): 5 s each on 4 vCPUs (Intel Xeon).", "Together these used 82 vCPU-minutes."]}}